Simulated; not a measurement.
{"formula": "AlSnSe", "space_group": "R-3m", "property": "Seebeck coefficient against doping and temperature", "of": {"carriers": "holes"}, "method": {"name": "Boltzmann equation at a constant relaxation time, on HSE06's bands with spin–orbit coupling, as our own script fitted them to its levels and r²SCAN's", "program": "The DFT code and BoltzTraP2 26.3.1", "known_error": "In our tests on five undoped semimetals at 300 K, it had the wrong sign in two, and missed the measured coefficients by 8 to 79 μV/K, while it gave another, Fe₂VAl, a false gap of about 1 eV. In later tests with the DFT code on ScAs and WSi₂, whose bands overlap by over 1 eV, it had the right signs, and missed their small coefficients by up to 7 μV/K. Our only test on a doped crystal whose bands overlap by over 0.1 eV in r²SCAN was Cu₃SbSe₄, which is really a semiconductor, and there it missed measured coefficients by up to 370 μV/K. Our checks add no k-points between the lines that a note describes, so a value can occasionally be off by several times what they show, above all where many bands cross near an edge, as in a supercell."}, "notes": ["Each mass is that of one parabolic band with as many holes and the same conductivity or Seebeck coefficient. Those are of the holes alone, and count the undoped crystal's own among them.", "The values without an axis are for grains of all orientations side by side.", "While one sign of carrier conducts, the coefficient depends on how the relaxation time changes with energy, and not on its length. The second set of values has scattering in proportion to the density of states, which in doped crystals missed measurements by more, nearly always falling short, and sometimes had the wrong sign. Among undoped semimetals it had the measured sign in CoSi, NbP, NbAs, TaAs and ScAs, but on r²SCAN's bands not in Fe₂VAl.", "Doping only moves the Fermi level in the static crystal's bands, which is crude at 10²¹ per cm³. Phonon drag and polarons are left out, and whether the crystal can be so doped or so heated isn't calculated."], "caution": "Some of these results are doubtful; see the notes after them.", "values": {"net_doping_per_cm3": [1e+18, 1e+19, 1e+20, 1e+21], "seebeck_coefficient_microvolt_per_K": {"300 K": [-11, -9, 15, 7], "600 K": [-18, -17, -4, 16], "900 K": [-30, -29, -21, 24]}, "seebeck_coefficient_with_scattering_by_density_of_states_microvolt_per_K": {"300 K": [39, 40, 51, 21], "600 K": [47, 48, 51, 28], "900 K": [47, 48, 50, 37]}, "seebeck_coefficient_by_axis_microvolt_per_K": {"a": {"300 K": [-8, -6, 18, 6], "600 K": [-15, -14, -1, 16], "900 K": [-26, -25, -17, 25]}, "c": {"300 K": [-46, -45, -33, 20], "600 K": [-68, -68, -62, 16], "900 K": [-97, -97, -92, -4]}}, "conductivity_over_relaxation_time_1e18_per_ohm_m_s": {"300 K": [37, 37, 37, 59], "600 K": [49, 48, 48, 62], "900 K": [57, 57, 56, 65]}, "conductivity_over_relaxation_time_by_axis_1e18_per_ohm_m_s": {"a": {"300 K": [51, 51, 53, 87], "600 K": [68, 68, 68, 91], "900 K": [81, 80, 80, 95]}, "c": {"300 K": [8.2, 8.1, 7.2, 4.4], "600 K": [9.1, 9.0, 8.3, 5.2], "900 K": [10, 9.9, 9.2, 5.8]}}, "undoped_seebeck_coefficient_microvolt_per_K": {"300 K": -11, "600 K": -18, "900 K": -30}, "undoped_seebeck_coefficient_with_scattering_by_density_of_states_microvolt_per_K": {"300 K": 38, "600 K": 47, "900 K": 47}, "undoped_seebeck_coefficient_by_axis_microvolt_per_K": {"a": {"300 K": -8, "600 K": -15, "900 K": -26}, "c": {"300 K": -46, "600 K": -68, "900 K": -97}}, "undoped_conductivity_over_relaxation_time_1e18_per_ohm_m_s": {"300 K": 37, "600 K": 49, "900 K": 57}, "undoped_conductivity_over_relaxation_time_by_axis_1e18_per_ohm_m_s": {"a": {"300 K": 51, "600 K": 68, "900 K": 81}, "c": {"300 K": 8.2, "600 K": 9.1, "900 K": 10}}, "undoped_carriers_of_each_sign_per_cm3": {"300 K": 1.1e+20, "600 K": 1.9e+20, "900 K": 2.7e+20}, "fermi_level_below_the_valence_band_top_eV": {"300 K": [0.1, 0.11, 0.13, 0.4], "600 K": [0.12, 0.12, 0.14, 0.41], "900 K": [0.14, 0.14, 0.16, 0.41]}, "conductivity_mass_in_electron_masses": {"300 K": [0.13, 0.13, 0.14, 0.48], "600 K": [0.18, 0.18, 0.19, 0.45], "900 K": [0.23, 0.23, 0.24, 0.44]}, "seebeck_mass_in_electron_masses": {"300 K": [0.6, 0.6, 0.66, null], "600 K": [0.58, 0.58, 0.56, 0.28], "900 K": [0.5, 0.5, 0.48, 0.35]}, "highest_power_factor_over_relaxation_time_1e10_W_per_m_K2_s": {"300 K": 5.6, "600 K": 1.5, "900 K": 3.7}, "doping_at_that_power_factor_per_cm3": {"300 K": 3e+20, "600 K": 1e+21, "900 K": 1e+21}, "seebeck_coefficient_at_that_power_factor_microvolt_per_K": {"300 K": 35, "600 K": 16, "900 K": 24}, "overlap_of_these_bands_eV": 0.14}, "structure": {"cell": {"a": 4.075, "c": 35.16}, "sites": [["Al", "6c", 0, 0, 0.2602], ["Sn", "6c", 0, 0, 0.1855], ["Se", "6c", 0, 0, 0.3795]], "relaxed_in": "r²SCAN+rVV10", "starting_structure": "a guess, made by putting other elements into a structure that a learned potential had relaxed, and scaling its cell"}, "ground_state": {"method": "r²SCAN+rVV10", "program": "dft", "energy_above_hull_meV_per_atom": 169, "magnetic_order": "none"}, "notes_on_the_results": {"notes": ["The bands are r²SCAN's, corrected by a fit to HSE06's own levels at 40 k-points. Near the edges the fit misses a point that is left out of it by about 6 meV, on average.", "The bands have an overlap of 0.14 eV, against an overlap of 0.21 eV in r²SCAN with spin–orbit coupling. A narrow gap or an overlap can change much with the method, and these results with it.", "Within 0.3 eV of their top, the valence bands have maxima at a point near k = (0, 0.09, 0.07) (6 valleys) and at Γ (one valley, 0.10 eV lower). Here k is in the reciprocal axes of the conventional cell. Valleys with a barrier of under 15 meV between them count as one. Where two bands cross, the interpolation can make the crossing look like a valley.", "The sums count the calculated bands' states within 1.2 eV of the band edges, with BoltzTraP2's limit on the Fermi function's argument (fd._FD_XMAX) set to 60. For the second set, our script finds the mean squared velocity at each energy in bins of 0.005 meV, on up to eight randomly shifted k-meshes.", "BoltzTraP2 interpolated the bands from 1,686 k-points that symmetry leaves distinct, and misses further points near the edges by about 1 meV. The crystal's lattice planes lie up to 11.7 Å apart, so each k-point near a band edge was put on a line of 16 across the zone, at right angles to those planes. As a check, the sums were repeated with lines of half as many, and with a Fourier series that is smoother from one line to the next, and on a coarser mesh of the interpolated bands, each time with other random shifts. That changes the given tables of Seebeck coefficients and conductivities by 5% or less, with a coefficient's size taken as at least 86 μV/K and at most 500. Any that it changes by over 5%, or doesn't give, is null, as is an axis's coefficient wherever its conductivity is. So is any mass or power factor that rests on one, or itself changes by over 10%, or whose best doping isn't settled.", "If the real crystal has a gap, even HSE06 may leave it too narrow or closed, since the structure was relaxed without one, which can move the bonds that set it.", "The undoped crystal's own electrons and holes change the coefficient by 10 μV/K or more up to 10²⁰ per cm³ at 300 K, up to 10²⁰ at 600 K and up to 10²⁰ at 900 K, and the second set's often at heavier doping and lower temperature too. Those values, of which some even have their sign reversed, hang on the overlap, and on giving electrons and holes the same relaxation time.", "The undoped values hang on the overlap, and the coefficient above all on the assumption that electrons and holes have the same relaxation time. At 300, 600 and 900 K the two sets disagree even in its sign, so the bands alone don't settle it.", "The highest power factor is sought among the dopings of 10¹⁷ to 10²¹ per cm³ that give the coefficient the carriers' own sign, and leave the Fermi level within 0.5 eV of the overlap. At 600 and 900 K it is still rising at one of those limits. At 300, 600 and 900 K its coefficient is under 100 μV/K in size, so the carriers' own conduction of heat would leave a poor thermoelectric.", "The remaining notes are on the crystal's structure and ground state.", "The crystal's relaxation moved far from the starting structure."]}, "run_times": {"this_property": ["r²SCAN single point, 2 runs (6 atoms): 5 s (64 k-points) and 14 s (675 k-points) on 4 vCPUs (Intel Xeon).", "r²SCAN single point with band energies, 3 runs (6 atoms, 338 k-points): from 10 s (bands at 28 k-points) to 23 s (bands at 140 k-points) on 4 vCPUs (Intel Xeon), summing to 45 s.", "r²SCAN single point with band energies (6 atoms, 338 k-points, bands at 497 k-points): 9 s on 16 vCPUs (AMD EPYC).", "r²SCAN+SOC single point with band energies, 10 runs (6 atoms, 392 k-points): from 6 s (bands at 4 k-points) to 28 s (bands at 127 k-points) on 16 vCPUs (Intel Xeon), summing to 3.1 min.", "Gaussian-process model of a hybrid's correction to the bands, 3 runs: 2 s each on 4 vCPUs (Intel Xeon), summing to 6 s.", "HSE06+SOC single point with band energies, 2 runs (6 atoms, 49 k-points, light settings): 55 s (bands at 14 k-points) and 89 s (bands at 18 k-points) on 16 vCPUs.", "r²SCAN+SOC single point with band energies, 6 runs (6 atoms, 392 k-points): from 36 s to 75 s (both of those: bands at 172 k-points) on 16 vCPUs (Intel Xeon), summing to 5.2 min.", "BoltzTraP2, band interpolation and Boltzmann transport, 4 runs (6 atoms, 5 bands): from 51 s to 2.0 min (both of those: 1,686 irreducible k-points) on 4 vCPUs (AMD EPYC), summing to 5.7 min.", "BoltzTraP2, band interpolation and search for valleys (6 atoms, 5 bands, 661 irreducible k-points): 35 s on 4 vCPUs (AMD EPYC).", "Together these used 3.4 vCPU-hours."]}}